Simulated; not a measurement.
{"formula": "Si3P4", "space_group": "P-43m", "property": "doping limits", "method": {"name": "r²SCAN supercells of the charged native defects, at one k-point, corrected for their size, and set against HSE06's band edges", "program": "VASP 6.6.1, with our DFT code for the band edges and the permittivity, and pydefect 0.10.1 for the correction", "known_error": "Where two crystals' limits differed by 0.75 eV or more, the one with the lower value had reached the higher measured carrier density in 26 of 26 p-type pairs, mostly against three oxides, and 36 of 47 n-type ones, and in wide gaps the limits can be too hopeful by 0.7 eV or more."}, "notes": ["The limits are from vacancies of Si and P; interstitial Si and P; the antisites P on Si and Si on P. Net charges are in brackets, with any spin. With its electrons paired, each is taken at its usual charges, or, if it has none, at growing charges of both signs, up to one that is too great for it, and beyond 4 only as far as its ions' full charges lead. Unpaired electrons are tried where one of those states has a level for them. A listed state needn't be the defect's stable one anywhere in the gap, and at a high charge may include carriers that the host traps beside it. The supercell has 56 atoms, and its images lie 10.2 Å apart. There, at one mean-value k-point, away from Γ, VASP relaxed 44 defect structures with PBEsol, and then, with r²SCAN, each defect's best at each charge that it held. A relaxation stops, often at its first step in the second functional, once it is predicted to gain under 4 meV more in the first or 8 meV in the second, and that gain is counted. One that runs out of steps may have up to 50 meV left. The size correction (after Kumagai and Oba) uses a static permittivity of 13.1.", "A limit is the Fermi level at which the first of these native defects costs nothing, and says nothing of whether a dopant dissolves or is shallow."], "structure": {"cell": {"a": 5.083}, "sites": [["Si", "3c", 0, 0.5, 0.5], ["P", "4e", 0.2274, 0.2274, 0.2274]], "relaxed_in": "r²SCAN", "starting_structure": "a calculated one from the Alexandria database"}, "values": {"host_band_gap_eV": 1.02, "p_type_limit_above_valence_band_eV": 0.15, "n_type_limit_below_conduction_band_eV": -1.6, "growth_for_these_limits": "the only one that competing phases leave"}, "ground_state": {"method": "r²SCAN", "program": "our DFT code", "energy_above_hull_meV_per_atom": 31, "magnetic_order": "none"}, "notes_on_the_results": {"notes": ["Aligned by the mean electrostatic potential, HSE06's valence-band top lies 0.31 eV below r²SCAN's, and its conduction-band bottom 0.08 eV above r²SCAN's, whose gap is 0.63 eV with the supercell's settings. The chemical potentials are bounded by the crystal's competing phases, calculated in our DFT code with r²SCAN at 0 K. Any lower form of its own formula is ignored. These energies put the crystal 31 meV per atom above its competing phases of other formulas, so it is taken as level with them, which narrows the chemical potentials' range or fixes them.", "p-type limit: 0.15 eV, counted from the valence-band top into the gap. With the Fermi level there, interstitial Si (4+) costs nothing. By HSE06's edges that is too near the edge to tell whether p-type doping is hindered. This is with chemical potentials, counted from the elements at 0 K, of −0.25 eV for Si and −0.11 eV for P, in equilibrium with solid SiP from the Materials Project and solid SiP₂ from the Materials Project.", "In that growth, with the Fermi level at the valence-band top, the formation energies, in the order in which the donors would pin it, are −0.61 eV for interstitial Si (4+), 0.18 eV for P on Si (+), 1.10 eV for interstitial P (4+, spin 1/2), 1.01 eV for interstitial P (3+), 1.59 eV for interstitial P (2+, spin 1/2), 2.51 eV for the P vacancy (2+, spin 1/2), 2.09 eV for the P vacancy (+) and 2.20 eV for interstitial P (+). Where a defect costs more at a greater charge, by these energies it never takes that charge with the Fermi level in the gap. Interstitial Si (4+) has 4 P at 2.24 Å.", "n-type limit: −1.60 eV, counted from the conduction-band bottom into the gap, and so inside the band. Only with the Fermi level there would Si on P (−) cost nothing. This is in the same growth.", "In that growth, with the Fermi level at the conduction-band bottom, the formation energies, in the order in which the acceptors would pin it, are 1.60 eV for Si on P (−), 5.55 eV for interstitial P (3−), 2.26 eV for the P vacancy (−), 4.80 eV for interstitial P (2−, spin 1/2) and 3.03 eV for interstitial P (−). Where a defect costs more at a greater charge, by these energies it never takes that charge with the Fermi level in the gap. Si on P (−) has 3 Si at 2.34 Å, where P had 3 Si at 2.27 Å.", "The P vacancy (3+) is left out, since it doesn't hold that charge here, and takes electrons from the valence band or from distant atoms. The P vacancy (3−), the P vacancy (2−), the Si vacancy (4−), the Si vacancy (2−), the Si vacancy (3−) and the Si vacancy (−) are left out, since each doesn't hold that charge here, and gives electrons to the conduction band or to distant atoms. Whether a defect holds a charge was tested only in PBEsol or r²SCAN, so a state that is left out might be held with the Fermi level between r²SCAN's band edge and HSE06's. Both limits lie beyond r²SCAN's own band edges, so such a state could pin the Fermi level sooner. A hole or an electron in a wide orbital that is made of a band's own states is taken to move with that band's edge from r²SCAN to HSE06. The formation energies above include that change, which is 0.31 eV for the P vacancy (2+, spin 1/2), 0.16 eV for interstitial P (+), 0.08 eV for interstitial P (2+, spin 1/2), 0.32 eV for interstitial P (3−), 0.08 eV for interstitial P (2−, spin 1/2) and 0.16 eV for Si on P (−). Far inside a band, a charge state that wasn't calculated can form first. So may one that the defect doesn't hold at the band's edge. Such a limit can therefore be too hopeful, by up to about 1 eV.", "The remaining notes are on the crystal's structure and ground state.", "At its size, the gap in r²SCAN is typically 20 to 40% too narrow, by our tests, and can be under half the real one."]}, "run_times": {"this_property": ["Our DFT code, r²SCAN single point (7 atoms, 5×5×5 k-mesh): 3 s on 4 vCPUs (Intel Xeon 6975P-C).", "Our DFT code, HSE06 single point with band energies (7 atoms, 108 k-points, bands at 2 k-points): 15 s on 16 vCPUs (AMD EPYC).", "Our DFT code, r²SCAN single point with band energies (7 atoms, 128 k-points, bands at 4 k-points): 4 s on 4 vCPUs (AMD EPYC).", "Our DFT code, r²SCAN DFPT Γ-point phonons, permittivity and Born charges with their ground state (7 atoms, 500 k-points, 14×14×14 k-mesh for the density and further k-points of its own for the field's response): 45 s on 16 vCPUs (AMD EPYC).", "pydefect, finite-size charge corrections, 58 runs: 2 to 3 s each on 4 vCPUs (AMD EPYC), summing to 2.0 min.", "Its runs, timed or not, include those on the perfect crystal, and any on an element, but not those behind its hull of competing phases."]}}